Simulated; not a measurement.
{"formula": "ScCo4In", "space_group": "P6_3mc", "property": "orbital make-up of the electronic states", "method": {"name": "r²SCAN, with Löwdin's projections of the states", "program": "our DFT code", "known_error": "In our tests on 61 crystals, our DFT code and VASP agreed within 0.05 eV on a centre and 1 point on a share nine times in ten, but another choice of orbitals often changes a share by 10 to 60% of itself, and typically moves a centre by 0.1 eV, or by 0.3 for an early metal's d and 0.7 for a metal's p."}, "notes": ["Our DFT code projects the states on free atoms' orbitals, made orthogonal by Löwdin's method, and our own script averages over energy, so counts and shares are approximate.", "A shell's centre is the mean energy of the middle 80% of its filled states, over all its element's atoms, and its marks are the means around their 10% and 90% points. Its count includes its share of the bonds, so a formally empty shell has one too.", "Energies are from the Fermi level, and states are counted down to −12 eV, or −17 for Sc 3d, In 5s and In 5p. A shell may have gaps between its marks, so its centre is a mean and needn't be a level. Weight in a distant band can pull a mark far out, and the centre too.", "Densities of states are of both spins, and are converged to about 5%, except beside narrow peaks and in dips. Those at the Fermi level are averaged over about 0.1 eV, so beside a steep edge they take in its tail.", "The rest of the states lies in shells that aren't named, such as most elements' outer s, or in no orbital, as between the atoms. Most metals' empty p shells aren't projected on, so their neighbours' counts and shares take in part of that weight.", "The d shell of Sc is wide enough to take in part of the neighbours' states, so its weight in the filled states and at the Fermi level can be too high.", "These states are calculated without spin–orbit coupling, which would split In 5p.", "The remaining notes are on the crystal's structure and ground state.", "r²SCAN puts the magnetic metals Cr, Fe and Co too low in energy beside many of their compounds, so one that has been made can seem unstable, most of all where that element is among its competing phases.", "r²SCAN can give a metal moments that are too large, or that the real one lacks, and can choose the wrong order."], "values": {"filled_shells": {"Sc 3d": {"electrons_per_atom": 2.0, "centre_eV": -2.31, "lower_mark_eV": -5.4, "upper_mark_eV": -0.4}, "Co 3d": {"electrons_per_atom": 7.8, "centre_eV": -2.77, "lower_mark_eV": -4.5, "upper_mark_eV": -1.0}, "In 5s": {"electrons_per_atom": 1.2, "centre_eV": -6.85, "lower_mark_eV": -8.6, "upper_mark_eV": -2.8}, "In 5p": {"electrons_per_atom": 2.8, "centre_eV": -3.49, "lower_mark_eV": -6.1, "upper_mark_eV": -0.6}}, "states_at_the_fermi_level_per_eV_per_atom": 0.99, "mean_states_per_eV_per_atom_in_ranges_from_the_fermi_level": {"−1.5 to 0 eV": 0.79, "−0.3 to 0 eV": 0.76, "0 to 0.3 eV": 1.11, "0 to 1.5 eV": 0.9}, "shares_at_the_fermi_level_percent": {"Co 3d": 76, "In 5p": 8, "Sc 3d": 8, "the rest": 8}, "states_at_the_fermi_level_per_eV_per_atom_of_its_element": {"Sc 3d": 0.45, "Co 3d": 1.13, "In 5s": 0.022, "In 5p": 0.5}}, "structure": {"cell": {"a": 4.893, "c": 15.984}, "sites": [["Sc", "2a", 0, 0, 0], ["Sc", "2b", "1/3", "2/3", 0.2498], ["Co", "2b", "1/3", "2/3", 0.7177], ["Co", "2b", "1/3", "2/3", 0.9668], ["Co", "6c", 0.1647, 0.8353, 0.8425], ["Co", "6c", 0.4987, 0.5013, 0.0923], ["In", "2a", 0, 0, 0.1872], ["In", "2b", "1/3", "2/3", 0.4369]], "relaxed_in": "r²SCAN", "starting_structure": "a calculated one from the Open Quantum Materials Database"}, "ground_state": {"method": "r²SCAN", "program": "our DFT code", "energy_above_hull_meV_per_atom": 6, "magnetic_order": "ferromagnetic"}, "notes_on_the_results": {"notes": ["Within 1.5 eV of the Fermi level the density of states, per eV and atom and averaged over about 0.1 eV, is highest (1.21) at +0.10 eV. Within 1.5 eV of the Fermi level it is lowest (0.65) at +1.05 eV."]}, "run_times": {"this_property": ["Our DFT code, r²SCAN single point with density of states (24 atoms, 243 k-points, 1,280-point k-mesh for the density of states, spin-polarised): 7.5 min on 16 vCPUs (Intel Xeon)."]}}